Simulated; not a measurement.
{"formula": "HfTiFe2Ir2Ga2", "space_group": "P-4m2", "property": "elastic stiffness", "method": {"name": "r²SCAN, from the stresses under strains of about 1% with the atoms relaxed, at 0 K", "program": "dft", "known_error": "In our tests of r²SCAN on semiconductors and insulators without moments, the bulk modulus was typically 6% from the measured one (167 crystals), and the shear modulus 4%, mostly too high (57). The strained cells have tetrahedra with Blöchl's correction."}, "notes": ["The constants are the independent ones, in Voigt's notation, with x along a and y in the plane of a and b.", "The first three moduli are a polycrystal's, as Hill's means of Reuss's and Voigt's bounds, and they give the sound speeds and the Debye temperature. The hydrostatic bulk modulus is a single crystal's, in the limit of zero pressure. The minimum conductivity is Cahill's estimate of what vibrations alone would carry in the same solid fully disordered, at high temperature, and isn't the crystal's.", "An elastically stable crystal can still have unstable vibrations.", "The values leave out spin–orbit coupling.", "The remaining notes are on the crystal's structure and ground state.", "r²SCAN puts the magnetic metals Cr, Fe and Co too low in energy beside many of their compounds, so one that has been made can seem unstable, most of all where that element is among its competing phases.", "In an intermetallic compound, boride, carbide or silicide of a transition metal, the gap in r²SCAN can be too wide as well as too narrow."], "structure": {"cell": {"a": 4.276, "c": 6.069}, "sites": [["Hf", "1a", 0, 0, 0], ["Ti", "1c", 0.5, 0.5, 0.5], ["Fe", "2g", 0, 0.5, 0.2596], ["Ir", "2g", 0, 0.5, 0.7408], ["Ga", "1b", 0.5, 0.5, 0], ["Ga", "1d", 0, 0, 0.5]], "relaxed_in": "r²SCAN", "starting_structure": "a calculated one from the Open Quantum Materials Database"}, "values": {"bulk_modulus_GPa": 224, "shear_modulus_GPa": 121, "young_modulus_GPa": 307, "poisson_ratio": 0.27, "elastically_stable": true, "elastic_constants_GPa": {"C11": 391, "C12": 125, "C13": 156, "C33": 363, "C44": 134, "C66": 106}, "density_g_per_cm3": 12.9, "hydrostatic_bulk_modulus_GPa": 224, "bulk_modulus_bounds_GPa": [224, 224], "shear_modulus_bounds_GPa": [120, 122], "universal_anisotropy_index": 0.07, "bulk_over_shear_modulus": 1.86, "young_moduli_along_x_y_z_GPa": [313, 313, 268], "linear_compressibilities_along_x_y_z_per_TPa": [1.49, 1.49, 1.47], "longitudinal_sound_speed_km_per_s": 5.47, "transverse_sound_speed_km_per_s": 3.06, "mean_sound_speed_km_per_s": 3.41, "debye_temperature_K": 422, "minimum_lattice_thermal_conductivity_W_per_m_K": 1.1}, "ground_state": {"method": "r²SCAN", "program": "dft", "energy_above_hull_meV_per_atom": 110, "magnetic_order": "none"}, "run_times": {"this_property": ["r²SCAN relaxation in a fixed cell for the elastic constants, 4 runs (8 atoms, 2,816 k-points, 4 steps): 50 to 79 s each on 16 vCPUs (AMD EPYC), summing to 4.3 min."]}}